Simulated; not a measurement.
{"formula": "EuIrIn4", "space_group": "Cmcm", "property": "plasma frequency and Fermi velocity", "method": {"name": "r²SCAN", "program": "The DFT code and BoltzTraP2 26.3.1", "known_error": "In our tests on 28 metals, its plasma frequencies missed the measured ones by 13% in the median and were mostly too high, most of all in the magnets Fe and FeSn, at 1.7 and 2.6 times the measured."}, "notes": ["BoltzTraP2 interpolated the bands from 5720 irreducible k-points. The sums over the Fermi surface are at 300 K, without spin–orbit coupling. The plasma frequency is Drude's, unscreened. All electrons are taken to have one mean free path λ, which isn't calculated. Correlations that make electrons heavier are left out.", "These are the figures of the magnetic order that is given, and can change much with that order.", "The remaining notes are on the crystal's structure and ground state.", "A real form can lie above another if it is made at high pressure or temperature. DFT can also misrank two forms, as r²SCAN puts rutile above anatase, and hcp Co above bcc.", "r²SCAN puts Eu's filled 4f levels too high, which narrows the gap of a compound of divalent Eu or closes it, and its volume can be 5% too small.", "r²SCAN can choose the wrong magnetic order in a metal."], "caution": "The crystal's structure or ground state is in some doubt; see the notes after the results.", "structure": {"cell": {"a": 4.493, "b": 17.055, "c": 7.422}, "sites": [["Eu", "4c", 0, 0.3744, 0.25], ["Ir", "4c", 0, 0.7253, 0.25], ["In", "4a", 0, 0, 0], ["In", "4c", 0, 0.5693, 0.25], ["In", "8f", 0, 0.1853, 0.0483]], "relaxed_in": "r²SCAN", "starting_structure": "a measured one from the Crystallography Open Database"}, "values": {"plasma_frequency_eV": 3.26, "rms_fermi_velocity_1e5_m_per_s": 4.5, "resistivity_times_mean_free_path_1e-16_ohm_m2": 22.3, "lowest_plasma_frequency_eV": 2.86, "highest_plasma_frequency_eV": 3.86, "resistivity_times_mean_free_path_along_best_axis_1e-16_ohm_m2": 16.5, "resistivity_times_mean_free_path_along_worst_axis_1e-16_ohm_m2": 27.5}, "ground_state": {"method": "r²SCAN", "program": "dft", "energy_above_hull_meV_per_atom": 12, "magnetic_order": "antiferromagnetic"}, "notes_on_the_results": {"notes": ["The plasma frequency is 3.86 eV along a, 2.95 along c and 2.86 along b, with a root mean square of 3.26. On their own k-mesh, these sums have 0.48 states per eV and atom at the Fermi level.", "The resistivity times λ is 16.5 × 10⁻¹⁶ Ω m² along a, 26.8 along b and 27.5 along c, with a harmonic mean of 22.3.", "The remaining notes are on the crystal's structure and ground state.", "Another structure of this formula, one built by analogy with a form of CaIrIn₄, in space group Pmma, lies 7 meV per atom below the crystal.", "Spin–orbit coupling takes the ground state's density of states at the Fermi level from 0.50 to 0.66 per eV per atom. So large a change may come from a sharp peak, and is then unreliable."]}, "run_times": {"this_property": ["r²SCAN single point with band energies, 31 runs (24 atoms, 200 k-points, spin-polarised): from 74 s (bands at 48 k-points) to 8.7 min (bands at 382 k-points) on 16 vCPUs, summing to 2.2 h.", "BoltzTraP2, band interpolation and Boltzmann transport, 5 runs (24 atoms, 44 bands): from 6 s (48 irreducible k-points) to 49 s (2,065 irreducible k-points) on 4 vCPUs, summing to 87 s.", "BoltzTraP2, band interpolation and Boltzmann transport (24 atoms, 44 bands, 5,720 irreducible k-points): 89 s on 32 vCPUs (AMD EPYC).", "Together these used 36 vCPU-hours."]}}